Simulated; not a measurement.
{"formula": "Cs2TaI4Br2", "space_group": "C2/m", "property": "altermagnetism and spin splitting", "method": {"name": "r²SCAN+rVV10", "program": "dft", "known_error": "Its classing of a given order agreed with a second analysis for all 137 antiferromagnets in our tests, so it is as sure as the calculated order and structure."}, "notes": ["The values leave out spin–orbit coupling.", "The remaining notes are on the crystal's structure and ground state.", "Without a U, the gap in r²SCAN+rVV10 of a compound with moments on an open d shell can be several times too narrow.", "The magnetic orders were compared without spin–orbit coupling, which is strong on Ta, and can change which is lowest.", "r²SCAN+rVV10 can choose the wrong magnetic order, or give one to a crystal that really has none."], "structure": {"cell": {"a": 10.467, "b": 11.713, "c": 7.821, "beta": 131.76}, "sites": [["Cs", "4g", 0, 0.2649, 0], ["Ta", "2c", 0, 0, 0.5], ["I", "4h", 0, 0.2415, 0.5], ["I", "4i", 0.2198, 0, 0.9832], ["Br", "4i", 0.2558, 0, 0.5315]], "relaxed_in": "r²SCAN+rVV10", "starting_structure": "a calculated one, made by putting other elements into a structure from the Materials Project or the Crystallography Open Database and relaxing it with the learned potential PET-OMat"}, "values": {"is_altermagnet": false, "largest_spin_moment_within_a_sphere_μB": 0.58}, "ground_state": {"method": "r²SCAN+rVV10", "program": "dft", "energy_above_hull_meV_per_atom": 0, "magnetic_order": "antiferromagnetic"}, "notes_on_the_results": {"notes": ["In the calculated order, spins are opposed in all of the Ta–Ta pairs at 7.82 Å and in 1/3 at 7.85 Å. The real crystal's pattern can be another.", "It isn't an altermagnet, since a translation takes one spin's atoms to the other's, which makes the two spins' bands the same at every k-point. None of the orders that were searched is one."]}}